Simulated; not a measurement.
{"material": "amorphous MgZnO₂ on 4H-SiC", "family": "amorphous insulators on GaN and silicon carbide", "design": {"channel": "4H-SiC", "host": "Mg", "guest": "Zn", "share": 0.5, "nitrogen": 0}, "what": "one cell of amorphous MgZnO₂", "formula": "Mg34Zn34O68", "method": "Quenched from the melt with the learned potential PET-MAD, which also gave the vibrations, and relaxed with its cell in r²SCAN (our DFT code). The gap with vibrations is from one snapshot, so its difference from the gap at rest is noisy. A gap is at Γ. It passes over one filled level for every 20 anions, and up to as many empty ones that are spread over fewer than ten atoms. The optical permittivity is from r²SCAN in VASP.", "check_against_measurements": {"summary": "Barriers for holes were compared with 18 photoemission values from three groups, mostly of simple oxides on GaN. A change of insulator within one group's values was 0.63 eV off, against 1.03 eV for predicting no change, but among the metal oxides alone it was hardly better than predicting no change. Barriers for electrons failed the same check (1.6 eV off, no better than no change), and oxynitrides, the interface's own dipole and the other properties are unchecked.", "properties": {"barrier for holes": {"bar": "missed, with an error in a change of 0.63 eV, where 0.5 was allowed and predicting no change gives 1.03", "least_change_taken_as_resolved": "0.65 eV"}}, "failed": {"barrier for electrons": "an error in a change of 1.63 eV, against a bar of 0.50 and 1.60 for predicting no change"}}, "known_limit": "Against 12 measured cases on GaN and SiC, ten of this method's conduction edges were within about 0.8 eV, as often high as low. MgO's was about 3 eV too low, and that of an oxide of Al and Ti 1.5 eV too high. So a change in the barrier for electrons between insulators was no better than predicting none.", "caveats": ["By our own rule, a cell is partly crystallised if its cations' strongest Bragg peak is over half a perfect crystal's. Glassy ones have 0.15 to 0.4 of it, and some lie between.", "The hybrid's gaps of these glasses can miss those of real films by about 2 eV either way. Silica's is 9.9 eV against a measured 8.9 (Afanas'ev and Stesmans, 2000), and MgO's barriers on GaN are 2.3 eV for holes and 0.1 for electrons, against a measured 1.2 and 2.8 (Supardan and colleagues, 2019)."], "quench_ps": 14.1, "partly_crystallised": false, "density_g_cm3": 4.07, "optical_permittivity_zz": 3.402, "gap_ev": {"r2scan": 2.063, "hse06": 3.185, "dielectric_dependent_pbe0": 4.325, "dielectric_dependent_pbe0_with_vibrations": 4.167}, "cations": {"Mg": {"anions_around": 4.471, "median_bond_angstrom": 2.006}, "Zn": {"anions_around": 3.794, "median_bond_angstrom": 1.976}}, "largest_force_left_ev_angstrom": 0.052, "structure_from_learned_potential": {"lattice_angstrom": [[11.94, 0.0, 0.0], [0.0, 11.94, 0.0], [0.0, 0.0, 11.94]], "sites_fractional": [["O", 0.4375, 0.3396, 0.844], ["Mg", 0.2453, 0.847, 0.5066], ["O", 0.6932, 0.4669, 0.935], ["O", 0.7092, 0.7084, 0.5781], ["Mg", 0.9386, 0.952, 0.1654], ["O", 0.5383, 0.0869, 0.7656], ["Mg", 0.6894, 0.487, 0.0947], ["Mg", 0.5876, 0.4759, 0.3522], ["Zn", 0.8796, 0.1157, 0.9804], ["O", 0.938, 0.088, 0.5894], ["Zn", 0.0956, 0.1442, 0.1341], ["O", 0.542, 0.7687, 0.7485], ["O", 0.4456, 0.9754, 0.0875], ["O", 0.0794, 0.8366, 0.5178], ["Zn", 0.4912, 0.059, 0.9326], ["O", 0.6774, 0.1276, 0.5483], ["Mg", 0.5321, 0.0718, 0.5959], ["Zn", 0.8389, 0.5762, 0.2686], ["Zn", 0.1863, 0.3117, 0.699], ["O", 0.0844, 0.6073, 0.6729], ["Mg", 0.1783, 0.5803, 0.26], ["O", 0.8198, 0.6027, 0.1077], ["Mg", 0.3066, 0.4429, 0.8611], ["Zn", 0.588, 0.2971, 0.1753], ["Zn", 0.8102, 0.7656, 0.088], ["O", 0.852, 0.0141, 0.8706], ["Zn", 0.1169, 0.8041, 0.1186], ["O", 0.7774, 0.7575, 0.9208], ["Mg", 0.5812, 0.4169, 0.826], ["O", 0.1798, 0.0606, 0.4645], ["O", 0.1352, 0.7456, 0.2723], ["O", 0.089, 0.309, 0.5674], ["Mg", 0.1299, 0.2148, 0.4459], ["Zn", 0.3019, 0.7713, 0.2535], ["O", 0.1495, 0.3912, 0.8375], ["Zn", 0.2439, 0.6504, 0.9899], ["Zn", 0.6292, 0.6283, 0.6856], ["Mg", 0.6915, 0.0193, 0.8066], ["Mg", 0.2469, 0.6085, 0.6783], ["Zn", 0.3706, 0.6081, 0.4389], ["Mg", 0.4426, 0.4425, 0.6195], ["Zn", 0.0621, 0.3848, 0.2715], ["O", 0.774, 0.905, 0.1636], ["Mg", 0.7663, 0.7155, 0.4327], ["Mg", 0.9645, 0.5118, 0.4517], ["Zn", 0.7962, 0.0204, 0.5395], ["O", 0.3357, 0.4202, 0.0277], ["Zn", 0.4376, 0.2154, 0.7426], ["O", 0.9294, 0.3611, 0.7478], ["O", 0.5853, 0.0418, 0.2801], ["O", 0.8539, 0.3987, 0.524], ["Mg", 0.4592, 0.2966, 0.434], ["O", 0.6338, 0.3256, 0.4148], ["O", 0.5305, 0.1934, 0.0647], ["O", 0.0915, 0.065, 0.7966], ["Mg", 0.8007, 0.5933, 0.9069], ["O", 0.1281, 0.2348, 0.008], ["Mg", 0.6172, 0.9533, 0.1084], ["Zn", 0.8091, 0.4637, 0.6623], ["Mg", 0.9072, 0.8588, 0.9063], ["Mg", 0.9377, 0.2735, 0.6091], ["Mg", 0.0139, 0.3404, 0.9327], ["O", 0.9978, 0.9604, 0.3283], ["Zn", 0.4093, 0.2738, 0.9929], ["O", 0.2258, 0.4118, 0.2269], ["O", 0.9125, 0.4374, 0.3086], ["O", 0.6873, 0.6097, 0.3348], ["O", 0.4632, 0.4808, 0.4601], ["Zn", 0.4424, 0.8127, 0.0735], ["O", 0.0131, 0.3906, 0.1064], ["Zn", 0.4563, 0.9684, 0.3935], ["O", 0.7909, 0.6006, 0.7432], ["Mg", 0.8755, 0.2963, 0.1313], ["Zn", 0.188, 0.1477, 0.8899], ["O", 0.9561, 0.8383, 0.7497], ["O", 0.9689, 0.8302, 0.0558], ["O", 0.6228, 0.9581, 0.9436], ["Zn", 0.2085, 0.4228, 0.5011], ["O", 0.1196, 0.5074, 0.4012], ["Mg", 0.9495, 0.0088, 0.7369], ["O", 0.2824, 0.4509, 0.6469], ["Zn", 0.3122, 0.1438, 0.5317], ["O", 0.5075, 0.9134, 0.5418], ["O", 0.3158, 0.8924, 0.3582], ["O", 0.3349, 0.1202, 0.9466], ["O", 0.2823, 0.285, 0.439], ["O", 0.8658, 0.2701, 0.9682], ["O", 0.134, 0.5966, 0.0907], ["O", 0.2823, 0.7821, 0.0815], ["O", 0.4478, 0.308, 0.2591], ["Mg", 0.4232, 0.8191, 0.6467], ["O", 0.3271, 0.7015, 0.5601], ["Zn", 0.5747, 0.6632, 0.2169], ["O", 0.5495, 0.5101, 0.1838], ["Mg", 0.458, 0.1136, 0.1944], ["Mg", 0.6207, 0.8025, 0.8935], ["Zn", 0.0475, 0.7552, 0.6512], ["O", 0.4903, 0.2879, 0.6032], ["O", 0.1391, 0.981, 0.1391], ["O", 0.6965, 0.3546, 0.7254], ["Mg", 0.653, 0.2876, 0.583], ["O", 0.9252, 0.1184, 0.1367], ["O", 0.5193, 0.709, 0.9818], ["O", 0.2975, 0.6119, 0.8444], ["O", 0.0815, 0.2165, 0.2909], ["O", 0.297, 0.1166, 0.2203], ["Zn", 0.6594, 0.1496, 0.3827], ["Mg", 0.3877, 0.4653, 0.1869], ["Mg", 0.8017, 0.363, 0.8561], ["O", 0.942, 0.5086, 0.9124], ["Zn", 0.1816, 0.3871, 0.0705], ["O", 0.9138, 0.6646, 0.3931], ["Mg", 0.2853, 0.2678, 0.2756], ["Mg", 0.0178, 0.7891, 0.3726], ["Mg", 0.6497, 0.8559, 0.5763], ["O", 0.2821, 0.1746, 0.6909], ["O", 0.4496, 0.1201, 0.4551], ["O", 0.5629, 0.816, 0.2096], ["Zn", 0.9835, 0.5483, 0.0619], ["Mg", 0.7942, 0.3432, 0.3703], ["Zn", 0.8142, 0.7644, 0.7056], ["O", 0.2865, 0.9018, 0.6549], ["Mg", 0.1997, 0.0053, 0.3023], ["O", 0.733, 0.3557, 0.1882], ["Zn", 0.456, 0.6534, 0.8452], ["Zn", 0.6819, 0.9032, 0.3021], ["Zn", 0.0338, 0.9925, 0.4967], ["O", 0.7493, 0.9276, 0.6822], ["Mg", 0.0282, 0.4945, 0.7739], ["Zn", 0.2867, 0.0207, 0.0766], ["O", 0.8187, 0.1834, 0.3666], ["Zn", 0.9437, 0.1169, 0.3115], ["Zn", 0.2133, 0.0196, 0.7112], ["O", 0.3457, 0.6154, 0.2793], ["O", 0.5125, 0.5359, 0.7364], ["O", 0.7512, 0.886, 0.4416]]}, "structure_after_r2scan": {"lattice_angstrom": [[12.342, 0.062, -0.129], [0.062, 11.564, -0.171], [-0.129, -0.171, 11.831]], "sites_fractional": [["O", 0.4402, 0.3404, 0.8411], ["Mg", 0.2414, 0.8348, 0.5088], ["O", 0.6884, 0.4675, 0.9289], ["O", 0.7036, 0.7352, 0.5879], ["Mg", 0.896, 0.9338, 0.1908], ["O", 0.535, 0.0838, 0.7567], ["Mg", 0.6321, 0.5521, 0.0624], ["Mg", 0.5949, 0.4533, 0.3387], ["Zn", 0.8777, 0.1352, 0.0002], ["O", 0.9432, 0.0911, 0.5901], ["Zn", 0.0881, 0.1156, 0.1279], ["O", 0.5333, 0.7704, 0.7665], ["O", 0.4679, 0.9769, 0.0838], ["O", 0.0813, 0.8326, 0.5305], ["Zn", 0.484, 0.0429, 0.9133], ["O", 0.6695, 0.1017, 0.5409], ["Mg", 0.5196, 0.0734, 0.5831], ["Zn", 0.8151, 0.5785, 0.2723], ["Zn", 0.1916, 0.3078, 0.7008], ["O", 0.0965, 0.6049, 0.6791], ["Mg", 0.1804, 0.5758, 0.2658], ["O", 0.7904, 0.5893, 0.1091], ["Mg", 0.3073, 0.4407, 0.8644], ["Zn", 0.5971, 0.2999, 0.1564], ["Zn", 0.7966, 0.753, 0.0848], ["O", 0.8534, 0.0317, 0.8812], ["Zn", 0.0969, 0.8047, 0.1362], ["O", 0.7767, 0.7593, 0.9147], ["Mg", 0.584, 0.4077, 0.815], ["O", 0.1738, 0.0613, 0.4554], ["O", 0.1324, 0.7404, 0.2863], ["O", 0.0917, 0.3146, 0.571], ["Mg", 0.132, 0.2212, 0.4417], ["Zn", 0.2942, 0.7684, 0.2473], ["O", 0.151, 0.3911, 0.8423], ["Zn", 0.2705, 0.6792, 0.9898], ["Zn", 0.6274, 0.6386, 0.6802], ["Mg", 0.6965, 0.0329, 0.8032], ["Mg", 0.2535, 0.6096, 0.6854], ["Zn", 0.3767, 0.6007, 0.444], ["Mg", 0.4429, 0.4359, 0.615], ["Zn", 0.0594, 0.3828, 0.2578], ["O", 0.7422, 0.8951, 0.1535], ["Mg", 0.7612, 0.7215, 0.4422], ["Mg", 0.9619, 0.5085, 0.4412], ["Zn", 0.8163, 0.0429, 0.4988], ["O", 0.3332, 0.4065, 0.0273], ["Zn", 0.4275, 0.209, 0.7389], ["O", 0.9298, 0.3493, 0.7594], ["O", 0.6086, 0.0682, 0.2526], ["O", 0.8675, 0.3968, 0.5217], ["Mg", 0.4566, 0.2877, 0.4292], ["O", 0.641, 0.316, 0.426], ["O", 0.5383, 0.1904, 0.0558], ["O", 0.0902, 0.0535, 0.7906], ["Mg", 0.8008, 0.5913, 0.8997], ["O", 0.1121, 0.2205, 0.0078], ["Mg", 0.6293, 0.0157, 0.0917], ["Zn", 0.8064, 0.4536, 0.657], ["Mg", 0.9004, 0.8685, 0.9205], ["Mg", 0.9481, 0.2686, 0.6115], ["Mg", 0.0088, 0.3402, 0.9328], ["O", 0.9778, 0.9506, 0.3382], ["Zn", 0.4113, 0.2623, 0.9858], ["O", 0.2255, 0.4095, 0.2197], ["O", 0.9062, 0.4331, 0.2926], ["O", 0.6769, 0.6064, 0.3525], ["O", 0.4698, 0.471, 0.4546], ["Zn", 0.4813, 0.8115, 0.0996], ["O", 0.0272, 0.4218, 0.096], ["Zn", 0.4527, 0.931, 0.3947], ["O", 0.7824, 0.594, 0.7356], ["Mg", 0.8527, 0.4025, 0.125], ["Zn", 0.1846, 0.1275, 0.8966], ["O", 0.9542, 0.8321, 0.7667], ["O", 0.9487, 0.8206, 0.0749], ["O", 0.6287, 0.9707, 0.9332], ["Zn", 0.2056, 0.427, 0.5052], ["O", 0.1122, 0.4975, 0.3959], ["Mg", 0.9344, 0.0053, 0.7363], ["O", 0.2882, 0.4475, 0.6488], ["Zn", 0.3102, 0.1281, 0.5202], ["O", 0.5178, 0.905, 0.542], ["O", 0.3061, 0.882, 0.3662], ["O", 0.3332, 0.1059, 0.9437], ["O", 0.282, 0.2842, 0.4369], ["O", 0.862, 0.2949, 0.991], ["O", 0.152, 0.645, 0.0821], ["O", 0.3238, 0.7978, 0.0886], ["O", 0.4503, 0.302, 0.2552], ["Mg", 0.4327, 0.8219, 0.6466], ["O", 0.3307, 0.6965, 0.5671], ["Zn", 0.5451, 0.6625, 0.272], ["O", 0.5333, 0.52, 0.1855], ["Mg", 0.4616, 0.1224, 0.2031], ["Mg", 0.6254, 0.8076, 0.9003], ["Zn", 0.0442, 0.754, 0.6649], ["O", 0.49, 0.2718, 0.5985], ["O", 0.1563, 0.9629, 0.1391], ["O", 0.7015, 0.3366, 0.723], ["Mg", 0.6481, 0.2674, 0.5848], ["O", 0.9296, 0.0867, 0.1415], ["O", 0.5512, 0.6944, 0.9984], ["O", 0.3143, 0.6142, 0.8498], ["O", 0.083, 0.2145, 0.2838], ["O", 0.3045, 0.1097, 0.2141], ["Zn", 0.6621, 0.1524, 0.3779], ["Mg", 0.3838, 0.4602, 0.1881], ["Mg", 0.797, 0.3525, 0.856], ["O", 0.9464, 0.5258, 0.9043], ["Zn", 0.1855, 0.3647, 0.0635], ["O", 0.9028, 0.6634, 0.3957], ["Mg", 0.2863, 0.2649, 0.2724], ["Mg", 0.0136, 0.7834, 0.3825], ["Mg", 0.6705, 0.8991, 0.5682], ["O", 0.2813, 0.1702, 0.6816], ["O", 0.4412, 0.1029, 0.4344], ["O", 0.5253, 0.8223, 0.271], ["Zn", 0.0297, 0.5739, 0.0261], ["Mg", 0.7972, 0.3367, 0.3716], ["Zn", 0.8107, 0.7713, 0.7137], ["O", 0.3047, 0.9202, 0.6382], ["Mg", 0.2141, 0.0039, 0.3005], ["O", 0.7166, 0.3722, 0.216], ["Zn", 0.4694, 0.6467, 0.8496], ["Zn", 0.6629, 0.9105, 0.2956], ["Zn", 0.0377, 0.9931, 0.4967], ["O", 0.7718, 0.9421, 0.6889], ["Mg", 0.0309, 0.4887, 0.7681], ["Zn", 0.3058, 0.9923, 0.0802], ["O", 0.827, 0.1704, 0.3845], ["Zn", 0.9486, 0.1259, 0.3034], ["Zn", 0.2073, 0.0147, 0.7043], ["O", 0.3414, 0.611, 0.2855], ["O", 0.5224, 0.5327, 0.7269], ["O", 0.7542, 0.8939, 0.4259]]}, "run_times": ["r²SCAN and HSE06 on the channel's crystal in our DFT code (8 atoms): 8 s on 16 vCPUs (Intel Xeon).", "melt, quench and vibrations of the glass with PET-MAD, 6 runs (136 atoms): 1,378 to 4,436 s each on 4 vCPUs (AMD EPYC, Intel Xeon).", "r²SCAN relaxation of the glass in our DFT code, 6 runs (136 atoms): 295 to 636 s each on 16 vCPUs (AMD EPYC, Intel Xeon).", "levels of the glass in our DFT code, once with HSE06 and twice with dielectric-dependent PBE0, 6 runs (136 atoms): 418 to 1,185 s each on 16 vCPUs (AMD EPYC, Intel Xeon).", "melt and quench of the insulator on the channel with PET-MAD, 10 runs (308 atoms): 1,078 to 2,075 s each on 16 vCPUs (AMD EPYC, Intel Xeon).", "r²SCAN relaxation of the stack in our DFT code, 10 runs (404 atoms): 194 to 737 s each on 16 vCPUs (AMD EPYC, Intel Xeon)."]}